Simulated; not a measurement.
{"formula": "SrNiIrAs2", "space_group": "I-4m2", "property": "magnetic ground state among collinear orders", "method": {"name": "r²SCAN", "program": "dft", "known_error": "On metals of V to Ni other than oxides and halides in our tests, it told rightly whether a magnet has a net moment or is an antiferromagnet in 82 of 96, made strong magnets' net moments 14% too large on average, and gave moments to 13 of 22 that have no magnetic order. Its competing phases and elements may have used any of our builds. Put on one zero, their energies agreed within 0.13 meV per atom in nine of ten, but about one magnetic run in fifty ended in another state."}, "notes": ["The moments are spins alone, and a site's is that within a sphere whose radius is about 0.4 of its atom's shortest bond.", "The values with spin–orbit coupling rest on a further run, with no atom moved and the spins started along c. All the others leave it out.", "The polarisation is averaged over about 0.1 eV.", "Moments that are too large can reverse the polarisation's sign, as they do in iron.", "In our tests r²SCAN made most magnetic metals' net moments too large, a few by over half. A weak moment can be several times too large, and even a large one may not be real."], "caution": "Some of these results are doubtful; see the notes after them.", "values": {"magnetic_order": "ferromagnetic", "kind_of_order_is_decided_in_this_method": false, "net_moment_μB_per_formula_unit": 1.0, "magnetisation_T": 0.12, "site_moments_μB": {"Ni": 0.59, "Ir": 0.26}, "spin_polarisation_at_fermi_level_percent": 24, "with_spin_orbit": {"sizes_of_spin_moments_μB": {"Ni": 0.57, "Ir": 0.25}, "net_spin_moment_μB_per_formula_unit": 0.97}, "without_it_on_the_same_k_points": {"sizes_of_spin_moments_μB": {"Ni": 0.6, "Ir": 0.27}, "net_spin_moment_μB_per_formula_unit": 1.06}, "list_of_orders": [{"order": "spins opposed in none of the Ir–Ni pairs at 2.84 Å, none of the Ni–Ni pairs at 4.01 Å and all of the Ir–Ni pairs at 6.03 Å", "energy_meV_per_magnetic_atom": -3.9}, {"order": "spins opposed in none of the Ir–Ni pairs at 2.84 Å, none of the Ni–Ni pairs at 4.01 Å and half of the Ir–Ni pairs at 6.03 Å", "energy_meV_per_magnetic_atom": -3.9}, {"order": "parallel spins", "energy_meV_per_magnetic_atom": 0}]}, "structure": {"cell": {"a": 4.01, "c": 12.069}, "sites": [["Sr", "2a", 0, 0, 0], ["Ni", "2c", 0, 0.5, 0.25], ["Ir", "2d", 0, 0.5, 0.75], ["As", "4e", 0, 0, 0.3623]], "relaxed_in": "r²SCAN", "starting_structure": "a calculated one from the Alexandria database"}, "ground_state": {"method": "r²SCAN", "program": "dft", "energy_above_hull_meV_per_atom": 67}, "notes_on_the_results": {"notes": ["By their coarse meshes of k-points, the list's energies can be several meV off.", "The magnetic order is undecided, since the lowest states are too close to rank with confidence. One of them has opposed spins and no net moment, and the values are for another.", "No state is clearly lower than this one, of those found from 12 collinear starts. The list's distances and energies, per Ni, are from rougher runs with fewer k-points, on the structure relaxed from parallel spins. With the full k-points, and relaxed only where that promised a gain, the best other state lies 0.6 meV per Ni lower. That is so slight that parallel spins are shown by convention. The list leaves out further states, from +30 up."]}}